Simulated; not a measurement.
{"formula": "Y3Ir2Si2", "space_group": "Cmcm", "property": "electric field gradients and quadrupole couplings", "method": {"name": "r²SCAN", "program": "dft", "known_error": "These runs use's own PAW data, which differ from the ground state's."}, "notes": ["The gradients are for atoms at rest. Vzz is the tensor's principal value of largest size. A coupling is the size of eQVzz/h, for the isotope's tabulated quadrupole moment Q (Stone, IAEA, INDC(NDS)-0833, 2021). A site's number counts its element's sites in the structure's order.", "Spin–orbit coupling is left out, which can move the gradients at and beside Ir. In our tests it moved some heavy elements' by next to nothing, and Bi's in Bi₂Se₃ by over half."], "caution": "Some of these results are doubtful; see the notes after them.", "values": {"sites": {"Y1": {"Vzz_1e21_V_per_m2": 0.38, "asymmetry": 0.16}, "Y2": {"Vzz_1e21_V_per_m2": 5.33, "asymmetry": 0.22}, "Ir1": {"Vzz_1e21_V_per_m2": 15.7, "asymmetry": 0.88, "Vzz_axis": "at 85° to its shortest bond (to Si)", "isotope": "191Ir", "quadrupole_coupling_size_MHz": 309, "highest_NQR_line_MHz": 173}, "Ir2": {"Vzz_1e21_V_per_m2": 37.4, "asymmetry": 0.23, "Vzz_axis": "along a", "isotope": "191Ir", "quadrupole_coupling_size_MHz": 738, "highest_NQR_line_MHz": 372}, "Si": {"Vzz_1e21_V_per_m2": -2.83, "asymmetry": 0.48}}}, "structure": {"cell": {"a": 4.064, "b": 10.384, "c": 13.24}, "sites": [["Y", "4c", 0, 0.0159, 0.25], ["Y", "8f", 0, 0.2757, 0.6045], ["Ir", "4a", 0, 0, 0], ["Ir", "4c", 0, 0.3131, 0.25], ["Si", "8f", 0, 0.4366, 0.0889]], "relaxed_in": "r²SCAN", "starting_structure": "a guess, made by putting other elements into another crystal's structure, and relaxing or resizing it with learned potentials"}, "ground_state": {"method": "r²SCAN", "program": "dft", "energy_above_hull_meV_per_atom": 0, "magnetic_order": "none"}, "notes_on_the_results": {"notes": ["By Löwdin's projections in the DFT code, Ir1's d orbitals hold 8.05 electrons, and dxy + dx²−y² − (dxz + dyz)/2 − dz² is −0.14, with z along the axis of Vzz; Ir2's d orbitals hold 8.13 electrons, and dxy + dx²−y² − (dxz + dyz)/2 − dz² is −0.11, with z along the axis of Vzz. These counts move charge from anions to cations, so they compare only between sites with like neighbours, and to about 0.03 electron. A positive imbalance makes Vzz more positive, but uneven p orbitals, which aren't counted, often outweigh it.", "The gradient at Ir1 and Ir2 is less sure than the known error says.", "At Y1, Y2 and Si, a coarser mesh of k-points may change the gradient by up to a quarter, or by 0.04 × 10²¹ V/m² where it is small.", "Where the asymmetry is near 1, Vzz's sign and axis say little.", "The remaining notes are on the crystal's structure and ground state.", "Learned potentials relaxed some other structures of this formula and put them higher, and DFT didn't calculate them, so one may still be lower."]}, "run_times": {"this_property": ["r²SCAN single point with electric field gradients (14 atoms, 648 k-points): 2.9 min on 4 vCPUs (Intel Xeon).", "r²SCAN single point with electric field gradients on a coarser k-mesh as a check (14 atoms, 324 k-points): 31 s on 4 vCPUs (Intel Xeon).", "r²SCAN single point (14 atoms, 324 k-points): 11 s on 16 vCPUs (AMD EPYC).", "Together these used 17 vCPU-minutes."]}}